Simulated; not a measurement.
{"formula": "BiCu3O2(SeO3)2Cl", "space_group": "Pmmn", "property": "band gap and magnetic moments under pressure", "method": {"name": "r²SCAN+rVV10, from cells of slightly less and more volume with the shape and atoms relaxed, at 0 K", "program": "dft", "known_error": "In our tests of r²SCAN on nine mostly stiff crystals without moments, the gap's dE/d ln V was on average 1.0 eV from the measured one and its dE/dP 7 meV per GPa, though a soft crystal's error per GPa can be many times that, and those tests say nothing of a magnet's slopes."}, "notes": ["Its molecules, chains or layers are only weakly bound to one another, so the modulus, and any slope per GPa, is rough.", "The slopes leave out spin–orbit coupling, which can change them.", "The remaining notes are on the crystal's structure and ground state.", "Without a U, the gap in r²SCAN+rVV10 of a compound with moments on an open d shell can be several times too narrow.", "r²SCAN+rVV10 can choose the wrong magnetic order, or give one to a crystal that really has none."], "caution": "Some of these results are doubtful; see the notes after them.", "structure": {"origin_choice": 2, "cell": {"a": 6.296, "b": 9.625, "c": 7.19}, "sites": [["Bi", "2a", 0.25, 0.25, 0.2478], ["Cu", "2a", 0.25, 0.25, 0.7928], ["Cu", "4c", 0, 0, 0], ["Se", "4e", 0.25, 0.5565, 0.6053], ["Cl", "2b", 0.25, 0.75, 0.1437], ["O", "4e", 0.25, 0.1134, 0.9901], ["O", "4e", 0.25, 0.1184, 0.5863], ["O", "8g", 0.0391, 0.5823, 0.7521]], "relaxed_in": "r²SCAN+rVV10", "starting_structure": "a measured one from the Crystallography Open Database"}, "values": {"gap_slope_with_pressure_meV_per_GPa": -10.0, "gap_slope_with_log_volume_eV": 0.69, "least_direct_gap_slope_with_log_volume_eV": -1.96, "log_moment_slope_with_log_volume": 0.07, "hydrostatic_bulk_modulus_GPa": 69.0}, "ground_state": {"method": "r²SCAN+rVV10", "program": "dft", "energy_above_hull_meV_per_atom": 0, "band_gap_eV": 1.05, "band_gap_with_spin_orbit_eV": 1.03, "magnetic_order": "ferromagnetic", "kind_of_order_is_decided_in_this_method": false}, "notes_on_the_results": {"notes": ["With 2% less and more volume (steps of 0.02 in ln V), and the shape and atoms relaxed, in the same magnetic order, the pressure changes by +1.51 and −1.25 GPa, which is a bulk modulus of 69.0 GPa. Each 1% of volume changes a by 0.24%, b by 0.22% and c by 0.54%.", "The r²SCAN+rVV10 gap changes by −15 meV when squeezed and by +13 meV when stretched, so dE/d ln V is 0.69 eV and dE/dP is −10.0 meV per GPa.", "The least direct gap changes by +39 meV when squeezed and by −39 meV when stretched, so its dE/d ln V is −1.96 eV and its dE/dP is 28.3 meV per GPa.", "The integral of the spin density's size, which is 0.21 μB per atom, changes by −0.15% when squeezed and by +0.14% when stretched, so d ln m/d ln V is 0.07. The net moment doesn't change.", "Its elastic constants give a hydrostatic bulk modulus of 62.3 GPa instead, so the modulus and any slopes are rough.", "A slope of under 1 eV in the volume is within the method's error, so even its sign is unsure.", "The remaining notes are on the crystal's structure and ground state.", "The magnetic order is undecided, since the lowest states are too close to rank with confidence.", "The gap depends on the order: in r²SCAN+rVV10 and on the same k-points, another state, with opposed spins and no net moment, has a gap that is 0.07 eV wider."]}, "run_times": {"this_property": ["r²SCAN+rVV10 relaxation in a fixed cell, 8 runs (30 atoms, 90 k-points, spin-polarised): from 42 s (1 step) to 3.2 min (6 steps) on 16 vCPUs, summing to 11 min.", "r²SCAN+rVV10 single point with band energies, 3 runs (30 atoms, 90 k-points, bands at 53 k-points, spin-polarised): 38 to 66 s each on 16 vCPUs, summing to 2.8 min.", "Together these used 3.7 vCPU-hours."]}}